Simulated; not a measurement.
{"formula": "CdSiAs2", "space_group": "I-42d", "property": "relaxed structure and ground state", "method": {"name": "vdW-DF3-opt2", "program": "VASP 6.6.1", "in_general": "The crystal is relaxed with density functional theory in VASP, a plane-wave PAW code, using vdW-DF3-opt2, a nonlocal van der Waals functional, with spin. DFT starts from a learned potential's guess (PET-MAD or PET-OMat) where that lies near the starting structure, and from the starting structure too where the guess goes far. A few collinear magnetic orders are tried wherever a moment survives, and the relaxation keeps the starting symmetry unless such an order lowers it. All this is at 0 K, for perfectly ordered crystals, without zero-point energy, spin–orbit coupling or a Hubbard U. VASP gives the energies, forces and stresses, and our own optimiser moves the atoms and the cell, with the stress corrected for the finite cutoff."}, "values": {"volume_Å3_per_atom": 24.13, "density_g_per_cm3": 5.0, "formation_energy_eV_per_atom": -0.103, "band_gap_eV": 0.45, "least_direct_gap_eV": 0.45, "magnetic_order": "none"}, "structure": {"cell": {"a": 5.924, "c": 11.003}, "sites": [["Cd", "4a", 0, 0, 0], ["Si", "4b", 0, 0, 0.5], ["As", "8d", 0.288, 0.25, 0.125]], "relaxed_in": "vdW-DF3-opt2", "starting_structure": "a calculated one from the Materials Project", "before_relaxation": {"space_group": "I-42d", "cell": {"a": 5.915, "c": 10.983}, "sites": [["Cd", "4a", 0, 0, 0], ["Si", "4b", 0, 0, 0.5], ["As", "8d", 0.2907, 0.25, 0.125]]}}, "notes_on_the_results": {"notes": ["Relaxed CdSiAs₂: space group I-42d, 8 atoms in the primitive cell, 24.13 Å³ per atom, 5.00 g/cm³", "Neighbours: Cd has 4 As at 2.64 Å [CdAs₄ tetrahedron, angles 106 to 117°]. Si has 4 As at 2.38 Å [SiAs₄ tetrahedron]. As has 2 Si at 2.38 Å (116° apart) and 2 Cd at 2.64 Å.", "Formation energy: −0.103 eV per atom, from hcp Cd (space group P6_3/mmc), Si (space group Fd-3m) and grey As (space group R-3m).", "Magnetism: no moments survive from a start with parallel spins.", "Band gap (vdW-DF3-opt2): 0.45 eV, direct, at Γ."]}, "run_times": {"this_calculation": ["VASP, vdW-DF3-opt2 single point, 3 runs (8 atoms): from 24 s (3×3×3 k-mesh, spin-polarised, light settings) to 64 s (5×5×5 k-mesh) on 16 vCPUs (AMD EPYC), summing to 2.2 min.", "The learned potential PET-OMat, finite-difference Hessian to precondition DFT's relaxation (8 atoms): 10 s on 4 vCPUs (AMD EPYC).", "VASP, vdW-DF3-opt2 relaxation (8 atoms, 75 k-points, 3 steps): 65 s on 16 vCPUs (AMD EPYC).", "VASP, vdW-DF3-opt2 single point with band energies (8 atoms, 5×5×5 k-mesh, bands at 73 k-points): 60 s on 16 vCPUs (AMD EPYC).", "Together these used 70 vCPU-minutes."]}}